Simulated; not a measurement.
{"material": "KTaO₃/AgTa₀.₂₅Sb₀.₇₅O₃ on KTaO₃(001)", "family": "junctions of perovskite oxides", "design": {"substrate": "KTaO3", "face": "001", "first": "KTaO3", "second": "AgTa0.25Sb0.75O3"}, "junction": "KTaO₃/AgTa₀.₂₅Sb₀.₇₅O₃ on KTaO₃(001)", "structure": "perovskite", "substrate": "KTaO₃", "face": "(001)", "method": {"program": "dft", "version": "0.2.0 for most permittivities and relaxations of superlattices", "settings": "PAW at 520 eV. Each layer is relaxed in r²SCAN as a strained bulk crystal. Its band edges are those of a dielectric-dependent hybrid, which is PBE0 with its share of exact exchange set once to the inverse of the layer's electronic permittivity in r²SCAN. r²SCAN adds the shifts from a finer k-mesh and from spin–orbit coupling. The potentials at the atoms of an r²SCAN superlattice line up the two layers, whose middles are held while the interfaces relax, and the barriers are the mean of its two interfaces'."}, "check_against_measurements": {"summary": "The barrier for holes was compared with five measured junctions (Schafranek et al., 2011; Treske et al., 2015; Baniecki et al., 2017; Kim et al., 2019; Hoffmann et al., 2026), which are too few for a verdict. Two of the five are photoemission values that their authors think 0.3 and 0.4 eV too small, and two more junctions were left out since laboratories disagree. Its mean error was 0.58 eV in a value, more than the measured values' mean size of 0.34 eV, and 0.43 eV in a change between two junctions, which beats predicting no change (0.73 eV) only through one of the five. Two barriers calculated as 1.1 eV were measured as 0.16 and 0.30 eV, and one calculated as −0.54 eV as 0.15 eV. HSE06, which hadn't been chosen beforehand, did better on the same five, with 0.37 eV in a value and 0.16 eV in a change. The barrier for electrons did worse than predicting no change, with a mean error of 1.2 eV on six junctions, whose values were derived from valence offsets and gaps, or from tunnelling fits that their authors call underestimates (Kim et al., 2017 and 2019; Cho et al., 2021). Alloys and the gaps are unchecked.", "properties": {"barrier for holes": {"bar": "missed, with too few cases, an error in a change of 0.43 eV, against a bar of 0.35 and 0.73 for predicting no change, and an error in a value of 0.58 eV, against a bar of 0.17", "least_change_taken_as_resolved": "0.75 eV"}}, "failed": {"barrier for electrons": "an error in a change of 0.83 eV, against a bar of 0.13 and 0.27 for predicting no change"}}, "warnings": "An alloy is one small ordered cell, the interfaces are undoped, and the atoms don't vibrate. Whether a layer could be grown, or would relax its strain, separate or take another structure, is untested. Each bulk layer keeps a centre of inversion, so a ferroelectric is calculated unpolarised. The superlattice's free planes can polarise. In five junctions with a titanate, barring their moves in the plane changed the r²SCAN line-up by up to 0.05 eV. Relaxed in the DFT code's r²SCAN, eleven alloys' lattice constants lay from 0.1% below to 0.8% above the interpolated ones, so an alloy's strains can be out by that much. Two B cations in equal amounts are in rock-salt order, whose gap may be far from a random alloy's. The layers share an AO plane at one interface and a BO₂ plane at the other, and the barriers are the mean of the two. Those planes leave no charge even where the cations' valences differ, so any electron gas is left out.", "definitions": "The barrier for electrons is the second layer's conduction edge less the first's, and that for holes is the first's valence edge less the second's. Of the four methods, the last is the result, and the only one that the check against measurements speaks of. The substrate only sets the lattice in the plane. Strain is positive under tension, against a lattice that in an alloy is interpolated linearly between calculated ones.", "barriers_from_the_first_layer_into_the_second_eV": {"r²SCAN": {"electrons": -1.095, "holes": -0.724}, "HSE06": {"electrons": -1.227, "holes": -0.512}, "dielectric-dependent hybrid": {"electrons": -1.291, "holes": -0.666}, "that hybrid with spin–orbit coupling": {"electrons": -1.141, "holes": -0.752}}, "calculated_alignment": "straddling (type I)", "layers": [{"material": "KTaO₃", "is_an_ordered_model_of_an_alloy": false, "strains_along_the_cell_vectors_in_the_plane_percent": [0.0, 0.0], "principal_strains_in_the_plane_percent": [0.0, 0.0], "strain_along_the_growth_percent": -0.0, "mean_bonds_A": {"Ta–O": 1.995}, "mean_B_O_B_angles_degrees": {"in the plane": 180.0, "across the plane": 180.0}, "electronic_permittivity_r2scan": 4.91, "share_of_exact_exchange": 0.204, "orbitals_of_the_edges_r2scan": {"valence": {"O 2p": 1.0}, "conduction": {"Ta 5d": 1.0}}, "gap_eV": {"r²SCAN": 2.626, "HSE06": 3.579, "dielectric-dependent hybrid": 3.922, "that hybrid with spin–orbit coupling": 3.775}, "structure_before_relaxing_A": {"symbols": ["O", "O", "O", "O", "O", "O", "O", "O", "O", "O", "O", "O", "Ta", "Ta", "Ta", "Ta", "K", "K", "K", "K"], "cell": [[5.643, 0.0, 0.0], [0.0, 5.643, 0.0], [0.0, 0.0, 7.98]], "positions": [[1.269675, 1.551825, -0.19951], [4.091175, 1.269675, 0.19951], [1.551825, 4.373325, -0.19951], [4.373325, 4.091175, 0.19951], [0.282136, 0.0, 1.995], [2.539364, 2.8215, 1.995], [1.269675, 1.551825, 4.18951], [4.091175, 1.269675, 3.79049], [1.551825, 4.373325, 4.18951], [4.373325, 4.091175, 3.79049], [-0.282136, 0.0, 5.985], [3.103636, 2.8215, 5.985], [0.0, 0.0, 0.0], [2.8215, 2.8215, 0.0], [0.0, 0.0, 3.99], [2.8215, 2.8215, 3.99], [2.8215, 0.0, 1.995], [0.0, 2.8215, 1.995], [2.8215, 0.0, 5.985], [0.0, 2.8215, 5.985]]}, "structure_after_relaxing_A": {"symbols": ["O", "O", "O", "O", "O", "O", "O", "O", "O", "O", "O", "O", "Ta", "Ta", "Ta", "Ta", "K", "K", "K", "K"], "cell": [[5.643, 0.0, 0.0], [0.0, 5.643, 0.0], [0.0, 0.0, 7.979833]], "positions": [[1.410542, 1.410984, 7.979311], [4.232042, 1.410516, 0.000522], [1.410958, 4.232484, 7.979311], [4.232458, 4.232016, 0.000522], [0.000791, -5.2e-05, 1.994958], [2.820709, 2.821448, 1.994958], [1.410542, 1.410984, 3.990439], [4.232042, 1.410516, 3.989395], [1.410958, 4.232484, 3.990439], [4.232458, 4.232016, 3.989395], [5.642209, 5.2e-05, 5.984875], [2.822291, 2.821552, 5.984875], [0.0, -0.0, 0.0], [2.8215, 2.8215, 0.0], [0.0, -0.0, 3.989917], [2.8215, 2.8215, 3.989917], [2.821659, -0.000217, 1.994958], [-0.000159, 2.821283, 1.994958], [2.821341, 0.000217, 5.984875], [0.000159, 2.821717, 5.984875]]}}, {"material": "AgTa₀.₂₅Sb₀.₇₅O₃", "is_an_ordered_model_of_an_alloy": true, "strains_along_the_cell_vectors_in_the_plane_percent": [2.06, 2.06], "principal_strains_in_the_plane_percent": [2.06, 2.06], "strain_along_the_growth_percent": -1.49, "mean_bonds_A": {"Ta–O": 2.004, "Sb–O": 2.011}, "mean_B_O_B_angles_degrees": {"in the plane": 160.8, "across the plane": 153.8}, "electronic_permittivity_r2scan": 5.39, "share_of_exact_exchange": 0.186, "orbitals_of_the_edges_r2scan": {"valence": {"O 2p": 0.409, "Ag 4d": 0.586}, "conduction": {"O 2s": 0.215, "O 2p": 0.27, "Ta 6s": 0.032, "Ta 5d": 0.006, "Sb 5s": 0.292, "Ag 5s": 0.16, "Ag 4d": 0.021}}, "gap_eV": {"r²SCAN": 0.807, "HSE06": 1.839, "dielectric-dependent hybrid": 1.964, "that hybrid with spin–orbit coupling": 1.882}, "structure_before_relaxing_A": {"symbols": ["O", "O", "O", "O", "O", "O", "O", "O", "O", "O", "O", "O", "Ta", "Sb", "Sb", "Sb", "Ag", "Ag", "Ag", "Ag"], "cell": [[5.643, 0.0, 0.0], [0.0, 5.643, 0.0], [0.0, 0.0, 7.724825]], "positions": [[1.269675, 1.551825, -0.193101], [4.091175, 1.269675, 0.193101], [1.551825, 4.373325, -0.193101], [4.373325, 4.091175, 0.193101], [0.282179, 0.0, 1.931206], [2.539321, 2.8215, 1.931206], [1.269675, 1.551825, 4.055513], [4.091175, 1.269675, 3.669312], [1.551825, 4.373325, 4.055513], [4.373325, 4.091175, 3.669312], [-0.282179, 0.0, 5.793619], [3.103679, 2.8215, 5.793619], [0.0, 0.0, 0.0], [2.8215, 2.8215, 0.0], [0.0, 0.0, 3.862413], [2.8215, 2.8215, 3.862413], [2.8215, 0.0, 1.931206], [0.0, 2.8215, 1.931206], [2.8215, 0.0, 5.793619], [0.0, 2.8215, 5.793619]]}, "structure_after_relaxing_A": {"symbols": ["O", "O", "O", "O", "O", "O", "O", "O", "O", "O", "O", "O", "Ta", "Sb", "Sb", "Sb", "Ag", "Ag", "Ag", "Ag"], "cell": [[5.643, 0.0, 0.0], [0.0, 5.643, 0.0], [-0.003305, -0.047504, 7.70343]], "positions": [[1.459665, 1.312277, 7.434974], [4.279045, 1.459039, 0.276338], [1.360649, 4.136457, 7.427092], [4.180029, 4.283219, 0.268456], [0.411155, -0.005366, 1.935969], [2.337011, 2.834403, 1.929616], [1.27041, 1.525285, 4.191303], [4.084736, 1.248576, 3.506937], [1.554958, 4.34692, 4.196493], [4.369285, 4.070211, 3.512127], [5.22854, -0.042138, 5.76746], [3.302684, 2.761093, 5.773813], [0.0, 0.0, 0.0], [2.8215, 2.8215, -0.0], [-0.001653, -0.023752, 3.851715], [2.819847, 2.797748, 3.851715], [2.826678, -0.040173, 1.920804], [-0.031642, 2.782034, 1.91201], [2.813016, -0.007331, 5.782625], [0.028336, 2.813462, 5.79142]]}}], "superlattice": {"thicknesses_A": {"AgTa₀.₂₅Sb₀.₇₅O₃": 21.2, "KTaO₃": 25.9}, "atoms_held": [1, 3, 6, 8, 11, 14, 17, 20, 23, 26, 29, 31, 34, 36, 39, 42, 45, 48, 51, 53, 56, 59, 63, 66, 70, 73, 76, 79, 82, 85, 89, 92, 95, 98, 102, 105, 108, 111, 115, 118], "structure_before_relaxing_A": {"symbols": ["O", "O", "O", "O", "O", "O", "O", "O", "O", "O", "O", "O", "O", "O", "O", "O", "O", "O", "O", "O", "O", "O", "O", "O", "O", "O", "O", "O", "O", "O", "O", "O", "O", "Ta", "Ta", "Ta", "Sb", "Sb", "Sb", "Sb", "Sb", "Sb", "Sb", "Sb", "Ag", "Ag", "Ag", "Ag", "Ag", "Ag", "Ag", "Ag", "Ag", "Ag", "Ag", "O", "O", "O", "O", "O", "O", "O", "O", "O", "O", "O", "O", "O", "O", "O", "O", "O", "O", "O", "O", "O", "O", "O", "O", "O", "O", "O", "O", "O", "O", "O", "O", "O", "O", "O", "O", "O", "O", "O", "Ta", "Ta", "Ta", "Ta", "Ta", "Ta", "Ta", "Ta", "Ta", "Ta", "Ta", "Ta", "Ta", "K", "K", "K", "K", "K", "K", "K", "K", "K", "K", "K", "K", "K"], "cell": [[5.643, 0.0, 0.0], [0.0, 5.643, 0.0], [-0.009089, -0.130636, 47.11889]], "positions": [[1.453882, 1.229145, 46.850434], [1.459665, 1.312277, 7.434974], [1.45636, 1.264773, 15.138404], [4.27574, 1.411535, 7.979768], [4.272435, 1.364031, 15.683198], [1.354866, 4.053325, 46.842552], [1.360649, 4.136457, 7.427092], [1.357344, 4.088953, 15.130522], [4.176724, 4.235715, 7.971886], [4.173419, 4.188211, 15.675316], [0.411155, -0.005366, 1.935969], [0.40785, 5.59013, 9.639399], [0.404545, 5.542626, 17.342829], [2.337011, 2.834403, 1.929616], [2.333706, 2.786899, 9.633046], [2.330401, 2.739395, 17.336476], [1.27041, 1.525285, 4.191303], [1.267105, 1.477781, 11.894733], [1.2638, 1.430277, 19.598163], [4.084736, 1.248576, 3.506937], [4.081431, 1.201072, 11.210367], [4.078126, 1.153568, 18.913797], [1.554958, 4.34692, 4.196493], [1.551653, 4.299416, 11.899923], [1.548348, 4.251912, 19.603353], [4.369285, 4.070211, 3.512127], [4.36598, 4.022707, 11.215557], [4.362675, 3.975203, 18.918987], [5.22854, 5.600862, 5.76746], [5.225235, 5.553358, 13.47089], [3.302684, 2.761093, 5.773813], [3.299379, 2.713589, 13.477243], [3.296074, 2.666085, 21.180673], [0.0, -0.0, 0.0], [5.639695, 5.595496, 7.70343], [5.63639, 5.547992, 15.40686], [2.818195, 2.773996, 7.70343], [2.81489, 2.726492, 15.40686], [5.641347, 5.619248, 3.851715], [5.638042, 5.571744, 11.555145], [5.634737, 5.52424, 19.258575], [2.819847, 2.797748, 3.851715], [2.816542, 2.750244, 11.555145], [2.813237, 2.70274, 19.258575], [2.826678, 5.602827, 1.920804], [2.823373, 5.555323, 9.624234], [2.820068, 5.507819, 17.327664], [5.611358, 2.782034, 1.91201], [5.608053, 2.73453, 9.61544], [5.604748, 2.687026, 17.31887], [2.813016, -0.007331, 5.782625], [2.809711, 5.588165, 13.486055], [0.028336, 2.813462, 5.79142], [0.025031, 2.765958, 13.49485], [0.021726, 2.718454, 21.19828], [1.401453, 1.280348, 23.178869], [1.401453, 1.280348, 31.158702], [1.401453, 1.280348, 39.138535], [4.222953, 1.27988, 23.179913], [4.222953, 1.27988, 31.159746], [4.222953, 1.27988, 39.139579], [4.232042, 1.410516, 0.000522], [1.401869, 4.101848, 23.178869], [1.401869, 4.101848, 31.158702], [1.401869, 4.101848, 39.138535], [4.223369, 4.10138, 23.179913], [4.223369, 4.10138, 31.159746], [4.223369, 4.10138, 39.139579], [4.232458, 4.232016, 0.000522], [5.634702, 5.512312, 25.174349], [5.634702, 5.512312, 33.154182], [5.634702, 5.512312, 41.134015], [2.81162, 2.690812, 25.174349], [2.81162, 2.690812, 33.154182], [2.81162, 2.690812, 41.134015], [1.401453, 1.280348, 27.16983], [1.401453, 1.280348, 35.149663], [1.401453, 1.280348, 43.129496], [4.222953, 1.27988, 27.168786], [4.222953, 1.27988, 35.148619], [4.222953, 1.27988, 43.128452], [1.401869, 4.101848, 27.16983], [1.401869, 4.101848, 35.149663], [1.401869, 4.101848, 43.129496], [4.223369, 4.10138, 27.168786], [4.223369, 4.10138, 35.148619], [4.223369, 4.10138, 43.128452], [5.63312, 5.512416, 21.184433], [5.63312, 5.512416, 29.164266], [5.63312, 5.512416, 37.144099], [5.63312, 5.512416, 45.123932], [2.813202, 2.690916, 29.164266], [2.813202, 2.690916, 37.144099], [2.813202, 2.690916, 45.123932], [5.633911, 5.512364, 23.179391], [5.633911, 5.512364, 31.159224], [5.633911, 5.512364, 39.139057], [2.812411, 2.690864, 23.179391], [2.812411, 2.690864, 31.159224], [2.812411, 2.690864, 39.139057], [2.8215, 2.8215, -0.0], [5.633911, 5.512364, 27.169308], [5.633911, 5.512364, 35.149141], [5.633911, 5.512364, 43.128974], [2.812411, 2.690864, 27.169308], [2.812411, 2.690864, 35.149141], [2.812411, 2.690864, 43.128974], [2.81257, 5.512147, 25.174349], [2.81257, 5.512147, 33.154182], [2.81257, 5.512147, 41.134015], [5.633752, 2.690647, 25.174349], [5.633752, 2.690647, 33.154182], [5.633752, 2.690647, 41.134015], [2.812252, 5.512581, 21.184433], [2.812252, 5.512581, 29.164266], [2.812252, 5.512581, 37.144099], [2.812252, 5.512581, 45.123932], [5.63407, 2.691081, 29.164266], [5.63407, 2.691081, 37.144099], [5.63407, 2.691081, 45.123932]]}, "structure_after_relaxing_A": {"symbols": ["O", "O", "O", "O", "O", "O", "O", "O", "O", "O", "O", "O", "O", "O", "O", "O", "O", "O", "O", "O", "O", "O", "O", "O", "O", "O", "O", "O", "O", "O", "O", "O", "O", "Ta", "Ta", "Ta", "Sb", "Sb", "Sb", "Sb", "Sb", "Sb", "Sb", "Sb", "Ag", "Ag", "Ag", "Ag", "Ag", "Ag", "Ag", "Ag", "Ag", "Ag", "Ag", "O", "O", "O", "O", "O", "O", "O", "O", "O", "O", "O", "O", "O", "O", "O", "O", "O", "O", "O", "O", "O", "O", "O", "O", "O", "O", "O", "O", "O", "O", "O", "O", "O", "O", "O", "O", "O", "O", "O", "Ta", "Ta", "Ta", "Ta", "Ta", "Ta", "Ta", "Ta", "Ta", "Ta", "Ta", "Ta", "Ta", "K", "K", "K", "K", "K", "K", "K", "K", "K", "K", "K", "K", "K"], "cell": [[5.643, 0.0, 0.0], [0.0, 5.643, 0.0], [-0.009089, -0.130636, 47.11889]], "positions": [[1.410155, 1.27645, 46.962096], [1.459665, 1.312277, 7.434974], [1.476421, 1.239848, 15.130629], [4.27574, 1.411535, 7.979768], [4.29682, 1.388934, 15.660284], [1.390163, 4.097783, 46.960375], [1.360649, 4.136457, 7.427092], [1.334559, 4.065081, 15.167302], [4.176724, 4.235715, 7.971886], [4.145145, 4.207444, 15.686644], [0.325974, 0.030914, 1.933152], [0.40785, 5.59013, 9.639399], [0.332756, 5.591178, 17.341139], [2.496378, 2.85694, 1.935488], [2.333706, 2.786899, 9.633046], [2.377092, 2.63977, 17.329771], [1.211195, 1.584479, 4.142445], [1.267105, 1.477781, 11.894733], [1.200333, 1.482309, 19.582144], [4.02054, 1.185703, 3.54271], [4.081431, 1.201072, 11.210367], [4.024638, 1.094221, 19.067231], [1.61007, 4.403687, 4.150856], [1.551653, 4.299416, 11.899923], [1.569526, 4.274683, 19.404281], [4.436621, 4.008587, 3.542625], [4.36598, 4.022707, 11.215557], [4.392328, 3.932223, 19.023569], [5.248061, 5.598443, 5.770301], [5.225235, 5.553358, 13.47089], [3.289548, 2.7571, 5.778477], [3.299379, 2.713589, 13.477243], [3.043899, 2.719762, 21.212785], [0.018725, -0.074592, -0.02554], [5.639695, 5.595496, 7.70343], [5.631793, 5.556273, 15.408708], [2.818195, 2.773996, 7.70343], [2.817488, 2.723523, 15.403509], [5.63624, 5.618365, 3.851195], [5.638042, 5.571744, 11.555145], [5.648424, 5.522787, 19.268523], [2.823112, 2.796765, 3.859802], [2.816542, 2.750244, 11.555145], [2.791979, 2.701139, 19.257806], [2.835697, 5.570825, 1.885789], [2.823373, 5.555323, 9.624234], [2.816509, 5.511615, 17.334789], [5.625137, 2.749803, 1.886408], [5.608053, 2.73453, 9.61544], [5.608493, 2.701358, 17.336533], [2.816324, 0.003338, 5.786626], [2.809711, 5.588165, 13.486055], [0.028023, 2.82543, 5.795599], [0.025031, 2.765958, 13.49485], [-0.018156, 2.740786, 21.241231], [1.411868, 1.276505, 23.143496], [1.401453, 1.280348, 31.158702], [1.401133, 1.278626, 39.13176], [4.23184, 1.2729, 23.254068], [4.222953, 1.27988, 31.159746], [4.222844, 1.278734, 39.139958], [4.244389, 1.442094, 0.065605], [1.410082, 4.088637, 23.160003], [1.401869, 4.101848, 31.158702], [1.400993, 4.100399, 39.131701], [4.222829, 4.109544, 23.287158], [4.223369, 4.10138, 31.159746], [4.222805, 4.1005, 39.139875], [4.216884, 4.263678, 0.063738], [5.68117, 5.519422, 25.181159], [5.634702, 5.512312, 33.154182], [5.646494, 5.509538, 41.128156], [2.786411, 2.683224, 25.180026], [2.81162, 2.690812, 33.154182], [2.798038, 2.688294, 41.127977], [1.406643, 1.283515, 27.188923], [1.401453, 1.280348, 35.149663], [1.401112, 1.273716, 43.141065], [4.229879, 1.28331, 27.164593], [4.222953, 1.27988, 35.148619], [4.221162, 1.273542, 43.095042], [1.407659, 4.104718, 27.183846], [1.401869, 4.101848, 35.149663], [1.399287, 4.095566, 43.141319], [4.228216, 4.105485, 27.160004], [4.223369, 4.10138, 35.148619], [4.222835, 4.095263, 43.09551], [5.491528, 5.432613, 21.221558], [5.631301, 5.512212, 29.166299], [5.63312, 5.512416, 37.144099], [5.564521, 5.512949, 45.1115], [2.821491, 2.692961, 29.165997], [2.813202, 2.690916, 37.144099], [2.878496, 2.690402, 45.110993], [5.615316, 5.554156, 23.197366], [5.633911, 5.512364, 31.159224], [5.634448, 5.511047, 39.135693], [2.815022, 2.736825, 23.191419], [2.812411, 2.690864, 31.159224], [2.811217, 2.689567, 39.137574], [2.795462, 2.747294, -0.019351], [5.639026, 5.515805, 27.175092], [5.633911, 5.512364, 35.149141], [5.629492, 5.508433, 43.1181], [2.813319, 2.693445, 27.172612], [2.812411, 2.690864, 35.149141], [2.81512, 2.686898, 43.122211], [2.810605, 5.525918, 25.188052], [2.81257, 5.512147, 33.154182], [2.810688, 5.509903, 41.129205], [5.639799, 2.702918, 25.178518], [5.633752, 2.690647, 33.154182], [5.634232, 2.688399, 41.129258], [2.815732, 5.558838, 21.259873], [2.815482, 5.513449, 29.166293], [2.812252, 5.512581, 37.144099], [2.819122, 5.489539, 45.104746], [5.635282, 2.692389, 29.165781], [5.63407, 2.691081, 37.144099], [5.623098, 2.66766, 45.104976]]}}, "run_times": ["r²SCAN relaxation of a strained layer in the DFT code, 4 runs (20 atoms): 20 to 77 s each on 16 vCPUs (AMD EPYC, Intel Xeon).", "r²SCAN bands and permittivity of a strained layer in the DFT code, 2 runs (20 atoms): 50 to 402 s each on 16 vCPUs (AMD EPYC, Intel Xeon).", "r²SCAN, HSE06, dielectric-dependent hybrid and spin–orbit levels of a strained layer in the DFT code, 2 runs (20 atoms): 105 to 233 s each on 16 vCPUs (AMD EPYC, Intel Xeon).", "r²SCAN relaxation of the superlattice (120 atoms): 283 s on 16 vCPUs (AMD EPYC)."]}